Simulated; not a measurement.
{"formula": "CoGeTe", "space_group": "Pbca", "property": "point defect", "of": {"defect": "interstitial H"}, "method": {"name": "r²SCAN supercell at one k-point, searched from several starting structures in PBEsol, corrected for its size, and set against HSE06's band edges", "program": "VASP 6.6.1, with our DFT code for the band edges and the permittivity, and pydefect 0.10.1 for the correction", "known_error": "Hydrogen's levels were 0.07 eV from measured ones on average in eight semiconductors; formation energies were 0.5 eV off for Schottky and Frenkel pairs, nearly all in halides, and a like calculation of neutral oxygen vacancies was 0.8 eV off."}, "notes": ["This method can miss carriers that trap themselves on low-spin Co in its oxides, so it may miss one on Co here, and a shallow level may in truth be deep.", "H₂ is taken as no richer than at 1000 K and 1 bar, and all else is at 0 K.", "Only its likeliest places were calculated, so a lower one may have been missed. Only the nearest neighbours are listed, so longer bonds may be left out. HSE06 may make the gap of a non-magnetic compound of Co far too wide, as it does pyrite's by over 1 eV, so levels may lie nearer one edge or both than is given. The edges' error also passes into the formation energies of charged states, and of those with a shallow or localised carrier."], "caution": "Some of these results are doubtful; see the notes after them.", "structure": {"cell": {"a": 6.168, "b": 6.208, "c": 11.128}, "sites": [["Co", "8c", 0, 0.1105, 0.1108], ["Ge", "8c", 0.1631, 0.2256, 0.9315], ["Te", "8c", 0.1184, 0.0093, 0.6755]], "relaxed_in": "r²SCAN", "starting_structure": "a calculated one from the Materials Project"}, "values": {"host_band_gap_eV": 0.79, "stable_charges": [1, 0], "transition_levels": [{"charges": "+1/0", "above_valence_band_eV": 0.78, "below_conduction_band_eV": 0.01, "kind": "shallow donor"}], "formation_energy_with_fermi_level_at_valence_band_top_eV": {"+1": 1.02, "0": 1.8}, "formation_energy_with_fermi_level_in_mid_gap_eV": 1.41, "growth_for_these_energies": {"favours_the_defect": "most", "chemical_potentials_from_elements_at_0_K_eV": {"H": -0.71}, "in_equilibrium_with": ["H₂ gas at 1000 K and 1 bar"]}}, "ground_state": {"method": "r²SCAN", "program": "our DFT code", "energy_above_hull_meV_per_atom": 18, "magnetic_order": "none"}, "notes_on_the_results": {"notes": ["Charges from +1 to −1 were calculated, in a supercell of 96 atoms whose images lie 12.4 Å apart. There, at one mean-value k-point, away from Γ, VASP relaxed eleven defect structures with PBEsol, and then, with r²SCAN, the best at each charge that the defect held. A relaxation stops, often at its first step in the second functional, once it is predicted to gain under 4 meV more in the first or 8 meV in the second, and that gain is counted. One that runs out of steps may have up to 50 meV left. The size correction (after Kumagai and Oba) uses a static permittivity of 31 to 33 by axis, from our DFT code's perturbation theory with r²SCAN. That functional gives this crystal a direct gap of only 0.34 eV, so the permittivity is a rough one, from a coarse k-mesh that avoids the points of high symmetry.", "Aligned by the mean electrostatic potential, HSE06's valence-band top lies 0.23 eV below r²SCAN's, and its conduction-band bottom 0.33 eV above r²SCAN's, whose gap is 0.23 eV with the supercell's settings. These values leave out spin–orbit coupling, which hardly changes the ground state's gap. Unless it is said below, a deep level stays put while those edges move, so its depth changes by that edge's shift.", "The level (+1/0) is shallow: no deeper state of its electron was found by a search that began in PBEsol, and a hydrogen-like model with a calculated band mass of 0.74 free-electron masses binds it by roughly 0.01 eV.", "At a charge of +1, it has 1 Co at 1.49 Å and 1 Ge at 1.78 Å.", "The remaining notes are on the crystal's structure and ground state.", "The ground state's band edges weren't searched for again with spin–orbit coupling, so its gap with that may be too wide.", "In r²SCAN, a gap as narrow as this crystal's is often half the real one, or less."]}, "run_times": {"this_property": ["Our DFT code, r²SCAN single point (24 atoms, 24 k-points): 14 s on 4 vCPUs (AMD EPYC).", "Our DFT code, HSE06 single point with band energies, 3 runs (24 atoms, 54 k-points): from 6.4 min (bands at 4 k-points) to 9.2 min (bands at 10 k-points) on 32 vCPUs (AMD EPYC), summing to 24 min.", "Our DFT code, HSE06 single point (24 atoms, 54 k-points): 3.9 min on 32 vCPUs (AMD EPYC).", "Our DFT code, r²SCAN single point with band energies (24 atoms, 75 k-points, bands at 4 k-points): 10 s on 16 vCPUs (AMD EPYC).", "Our DFT code, r²SCAN DFPT permittivity and Born charges with their ground state (24 atoms, 18 k-points): 14 min on 16 vCPUs (AMD EPYC).", "Our DFT code, r²SCAN DFPT Γ-point phonons with their ground state (24 atoms, 18 k-points): 1.7 h on 16 vCPUs (AMD EPYC).", "pydefect, finite-size charge corrections, 11 runs: 2 to 3 s each on 4 vCPUs, summing to 29 s.", "Its runs, timed or not, include those on the perfect crystal, and any on an element, but not those behind its hull of competing phases."]}}